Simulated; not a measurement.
{"formula": "LaCuS2", "space_group": "P2_1/c", "property": "point defect", "of": {"defect": "Co on Cu's site"}, "method": {"name": "DD-RSH-CAM supercell at one k-point, with the atoms held where r²SCAN left them after a search in PBEsol, and corrected for its size", "program": "VASP 6.6.1, with our DFT code for the band gap and the permittivities, our DFT code for the step to the valence-band top, and pydefect 0.10.1 for the correction", "known_error": "Only four levels of V to Ni in semiconductors were checked, which were 0.5 eV from measured ones on average and up to 1.2. Any check of this hybrid's levels against measurement, here or in the notes, used r²SCAN's step from the supercell's highest filled level to the valence-band top. None was repeated with the hybrid's own step, which is used here. That step is calculated in our DFT code, and is taken to be the same in VASP."}, "notes": ["Charges from +4 to −2 were calculated, in a supercell of 48 atoms whose images lie 9.9 Å apart. There, at one mean-value k-point, away from Γ, VASP relaxed 36 defect structures with PBEsol, and then, with r²SCAN, the best at each charge that the defect held. A relaxation stops, often at its first step in the second functional, once it is predicted to gain under 4 meV more in the first or 8 meV in the second, and that gain is counted. One that runs out of steps may have up to 50 meV left. The size correction (after Kumagai and Oba) uses a static permittivity of 16.2 to 20.0 by axis.", "Only the nearest neighbours are listed, so longer bonds may be left out.", "The remaining notes are on the crystal's structure and ground state.", "A real form can lie above another if it is made at high pressure or temperature. DFT can also misrank two forms, as r²SCAN puts rutile above anatase, and hcp Co above bcc.", "r²SCAN puts Cu's and Ag's filled d levels too high, so such a compound's gap is typically 0.6 to 1.1 eV too narrow, and can close."], "caution": "Some of these results are doubtful; see the notes after them.", "structure": {"cell": {"a": 6.618, "b": 7.311, "c": 6.929, "beta": 98.05}, "sites": [["La", "4e", 0.1898, 0.0534, 0.301], ["Cu", "4e", 0.4258, 0.6608, 0.4496], ["S", "4e", 0.092, 0.7261, 0.4984], ["S", "4e", 0.4156, 0.1173, 0.725]], "relaxed_in": "r²SCAN", "starting_structure": "a measured one from the Crystallography Open Database"}, "values": {"host_band_gap_eV": 2.46, "stable_charges": [1, 0], "transition_levels": [{"charges": "+1/0", "above_valence_band_eV": 2.05, "below_conduction_band_eV": 0.41}]}, "ground_state": {"method": "r²SCAN", "program": "our DFT code", "energy_above_hull_meV_per_atom": 12, "magnetic_order": "none"}, "notes_on_the_results": {"notes": ["VASP then ran DD-RSH-CAM on four of the defect's structures and on the perfect cell, with the atoms held. Those are the states that were stable in r²SCAN or might become so, and the hybrid hasn't tested any other charge. The valence-band top is the perfect cell's highest level, moved by DD-RSH-CAM's own step from its k-point to the true top, and the gap of 2.5 eV is DD-RSH-CAM's by our DFT code. The step from the perfect cell's highest filled level to the valence-band top is 0.36 eV, by two DD-RSH-CAM runs in our DFT code on r²SCAN's structures: the perfect supercell at its one k-point, and the crystal's own cell on a k-mesh. Having only one k-point shifts that level, usually downwards through the exact exchange, and counting the step from it cancels that error. DD-RSH-CAM's share of exact exchange falls from 100% at short range to 12% at long range, which is the inverse of the crystal's electronic permittivity, and is half way between at 0.4 Å. In our tests DD-RSH-CAM gives Cu₂O its measured gap, but makes those of CuCl, CuBr and CuI 0.5 to 0.8 eV too wide.", "As the Fermi level rises through the gap, the defect's charge goes from +1 to 0. (+1/0) lies 2.05 eV above the valence-band top and 0.41 eV below the conduction-band bottom. No negative state was found to be stable in the gap (though the crossing (0/−1) lies only 0.13 eV inside the conduction band).", "Counting from the valence-band top, the study from r²SCAN's energies, in HSE06's gap of 2.2 eV, has (+1/0) at 0.80 eV; (0/−1) at 2.04 eV. That puts (+1/0) 1.40 eV and (0/−1) 0.15 eV below HSE06's conduction-band bottom.", "At a charge of +1, with three unpaired electrons and 96% of the atoms' spin on one Co, it has 4 S at 2.28 to 2.38 Å and 1 Cu at 2.69 Å, where Cu had 4 S at 2.33 to 2.56 Å and 1 Cu at 2.61 Å. At a charge of 0, with two unpaired electrons and 97% of the atoms' spin on one Co, it has 4 S at 2.33 to 2.49 Å and 1 Cu at 2.60 Å, where Cu had 4 S at 2.33 to 2.56 Å and 1 Cu at 2.61 Å.", "Where Co has a partly filled d or f shell, its levels are less sure, since its structures and spins are r²SCAN's, and a hybrid too can misplace such a shell. Much of the conduction-band bottom lies on La, whose 4f levels r²SCAN misplaces, so the defect's levels are less sure than usual.", "The remaining notes are on the crystal's structure and ground state.", "The crystal lies 12 meV per atom above another structure of this formula, one from our own calculations in space group Pnma."]}, "run_times": {"this_property": ["Our DFT code, r²SCAN DFPT permittivity and Born charges with their ground state (16 atoms, 48 k-points, 5×5×5 k-mesh for the density and further k-points of its own for the field's response): 87 s on 16 vCPUs (AMD EPYC).", "Our DFT code, RPA@r²SCAN dielectric matrix at one q-point with its ground state (16 atoms, 2 k-points, 1,385 empty bands, 150 eV screening cutoff): 40 s on 16 vCPUs (AMD EPYC).", "Our DFT code, DD-RSH-CAM single point (16 atoms, 36 k-points): 2.4 min on 16 vCPUs (AMD EPYC).", "Our DFT code, r²SCAN single point (16 atoms, 36 k-points): 17 s on 4 vCPUs (AMD EPYC).", "Our DFT code, HSE06 single point (16 atoms, 36 k-points): 2.6 min on 16 vCPUs (AMD EPYC).", "Our DFT code, r²SCAN single point with band energies (16 atoms, 60 k-points, bands at 4 k-points): 18 s on 4 vCPUs (AMD EPYC).", "Our DFT code, r²SCAN DFPT Γ-point phonons, permittivity and Born charges with their ground state (16 atoms, 48 k-points, 5×5×5 k-mesh for the density and further k-points of its own for the field's response): 2.1 min on 16 vCPUs (AMD EPYC).", "pydefect, finite-size charge corrections, 37 runs: 2 to 3 s each on 4 vCPUs, summing to 79 s.", "Our DFT code, DD-RSH-CAM single point of the perfect supercell for the step to the valence-band top (48 atoms, 1 k-point): 18 s on 16 vCPUs (Intel Xeon).", "Our DFT code, DD-RSH-CAM single point with band edges for the step to the valence-band top (16 atoms, 64 k-points): 1.9 min on 16 vCPUs (Intel Xeon).", "Its runs, timed or not, include those on the perfect crystal, and the semilocal search for the defect's structures."]}}